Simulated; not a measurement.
{"formula": "Rb7CuAu4O2", "space_group": "Immm", "property": "orbital make-up of the electronic states", "method": {"name": "r²SCAN, with Löwdin's projections of the states", "program": "our DFT code", "known_error": "In our tests on 61 crystals, our DFT code and VASP agreed within 0.05 eV on a centre and 1 point on a share nine times in ten, but another choice of orbitals often changes a share by 10 to 60% of itself, and typically moves a centre by 0.1 eV, or by 0.3 for an early metal's d and 0.7 for a metal's p."}, "notes": ["Our DFT code projects the states on free atoms' orbitals, made orthogonal by Löwdin's method, and our own script averages over energy, so counts and shares are approximate.", "A shell's centre is the mean energy of the middle 80% of its filled states, over all its element's atoms, and its marks are the means around their 10% and 90% points. Its count includes its share of the bonds, so a formally empty shell has one too.", "What a shell has below the lowest energy that is counted, as in the 2s bands of N, O and F, is left out, so its count can be short.", "Energies are from the valence-band top, and states are counted down to −12 eV, or −17 for Rb 4p. A shell may have gaps between its marks, so its centre is a mean and needn't be a level. Weight in a distant band can pull a mark far out, and the centre too.", "The shares of the highest filled and the lowest empty state are means over any states that are degenerate with them. Those within 0.3 eV can differ, since a flatter band nearby can outweigh that state.", "These states are calculated without spin–orbit coupling, which would split Au 5d and Rb 4p.", "The remaining notes are on the crystal's structure and ground state.", "r²SCAN binds monovalent Cu in oxides too weakly against divalent Cu and the metal, by about 0.1 eV for each Cu atom in our test against measurement. So it makes Cu₂O unstable against CuO and Cu, though the real one is stable.", "r²SCAN puts Cu's and Ag's filled d levels too high, so such a compound's gap is typically 0.6 to 1.1 eV too narrow, and can close."], "caution": "Some of these results are doubtful; see the notes after them.", "structure": {"cell": {"a": 5.691, "b": 9.071, "c": 16.628}, "sites": [["Rb", "2a", 0, 0, 0], ["Rb", "4h", 0, 0.2075, 0.5], ["Rb", "8l", 0, 0.2792, 0.1657], ["Cu", "2d", 0.5, 0, 0.5], ["Au", "4i", 0, 0, 0.3085], ["Au", "4j", 0.5, 0, 0.15], ["O", "4g", 0, 0.302, 0]], "relaxed_in": "r²SCAN", "starting_structure": "a calculated one, made by putting other elements into a structure from the Materials Project or the Crystallography Open Database and relaxing it with the learned potential PET-OMat"}, "values": {"filled_shells": {"Rb 4p": {"electrons_per_atom": 6.0, "centre_eV": -11.91, "lower_mark_eV": -12.3, "upper_mark_eV": -11.5}, "Cu 3d": {"electrons_per_atom": 9.5, "centre_eV": -1.74, "lower_mark_eV": -3.3, "upper_mark_eV": -0.2}, "Au 5d": {"electrons_per_atom": 9.9, "centre_eV": -3.38, "lower_mark_eV": -3.6, "upper_mark_eV": -3.2}, "O 2p": {"electrons_per_atom": 5.3, "centre_eV": -2.15, "lower_mark_eV": -3.9, "upper_mark_eV": -0.2}}, "shares_within_0.3_eV_of_the_valence_band_top_percent": {"O 2p": 48, "Cu 3d": 46, "the rest": 6}, "shares_within_0.3_eV_of_the_conduction_band_bottom_percent": {"O 2p": 2, "Cu 3d": 1, "the rest": 96}, "shares_of_the_highest_filled_state_percent": {"O 2p": 56, "Cu 3d": 41, "the rest": 3}, "shares_of_the_lowest_empty_state_percent": {"the rest": 100}}, "ground_state": {"method": "r²SCAN", "program": "our DFT code", "energy_above_hull_meV_per_atom": 1, "magnetic_order": "none"}, "notes_on_the_results": {"notes": ["The highest energy at which Rb 4p holds most of the states is −11.26 eV, and the next band begins 6.90 eV above that.", "The rest of the states lies in shells that aren't named, such as most elements' outer s, or in no orbital, as between the atoms. At the conduction-band bottom it is so large that the named shells are a poor description. Most metals' empty p shells aren't projected on, so their neighbours' counts and shares take in part of that weight."]}, "run_times": {"this_property": ["Our DFT code, r²SCAN single point with density of states (14 atoms, 6×6×6 k-mesh, 11×11×11 k-mesh for the density of states): 40 s on 16 vCPUs (AMD EPYC)."]}}